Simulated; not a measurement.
{"formula": "In(SeO3)(OH)", "space_group": "P-1", "property": "point defect", "of": {"defect": "Mg on In's site", "site": ["In", "2i", 0.308, 0.6853, 0.4862]}, "method": {"name": "r²SCAN supercell at one k-point, searched from several starting structures in PBEsol, relaxed in VASP, given its energies by single points in our DFT code, corrected for its size, and set against HSE06's band edges", "program": "VASP 6.6.1 for the supercells' structures, with our DFT code for their energies, our DFT code for the band edges and the permittivity, and pydefect 0.10.1 for the correction", "known_error": "Twenty-four acceptors' levels were 0.26 eV from measured ones on average, and mostly too deep, and localised holes were up to 0.8 eV too deep; formation energies were 0.5 eV off for Schottky and Frenkel pairs, nearly all in halides, and a like calculation of neutral oxygen vacancies was 0.8 eV off. All those tests but the oxygen vacancies' had VASP's energies for the supercells, and not our DFT code's. The cells weren't relaxed again in our DFT code, which would usually change the energies only slightly. A capture's relaxation and emission peak are more sensitive to that."}, "notes": ["The remaining notes are on the crystal's structure and ground state.", "The gap in r²SCAN is typically 20 to 30% too narrow, by our tests."], "caution": "Some of these results are doubtful; see the notes after them.", "values": {"host_band_gap_eV": 5.17, "stable_charges": [2, 0, -1], "further_charges_may_be_stable": true, "transition_levels": [{"charges": "+2/0", "above_valence_band_eV": null, "below_conduction_band_eV": null}, {"charges": "0/-1", "above_valence_band_eV": 1.64, "below_conduction_band_eV": 3.53, "kind": "hole localised at the defect"}], "formation_energy_with_fermi_level_at_valence_band_top_eV": {"+2": null, "+1": null, "0": 1.34, "-1": 2.98}, "formation_energy_with_fermi_level_in_mid_gap_eV": 0.4, "growth_for_these_energies": {"favours_the_defect": "most", "chemical_potentials_from_elements_at_0_K_eV": {"Mg": -5.44, "In": -3.16}, "in_equilibrium_with": ["O₂ gas at 1000 K and 1 bar", "solid Mg₃(SeO₃)₃·H₂O (structure by analogy)", "solid MgSeO₃·2H₂O from the Materials Project"]}, "unpaired_electrons": {"+2": null, "0": 1, "-1": 0}, "capture_of_a_carrier": {"charge_before": 0, "captures": "electron", "zero_phonon_line_eV": 3.53, "relaxation_energy_eV": 1.26, "mean_phonon_energy_meV": 94, "huang_rhys_factor": null, "classical_barrier_to_nonradiative_capture_eV": 1.01, "emission_peak_if_radiative_eV": 2.26, "emission_width_at_300_K_eV": 0.83}}, "structure": {"cell": {"a": 5.686, "b": 8.051, "c": 8.171, "alpha": 87.96, "beta": 79.69, "gamma": 83.1}, "sites": [["In", "2i", 0.1075, 0.0211, 0.1857], ["In", "2i", 0.308, 0.6853, 0.4862], ["H", "2i", 0.1564, 0.2393, 0.3918], ["H", "2i", 0.4873, 0.0792, 0.6972], ["Se", "2i", 0.102, 0.3596, 0.765], ["Se", "2i", 0.4285, 0.7297, 0.8817], ["O", "2i", 0.0082, 0.2146, 0.3598], ["O", "2i", 0.1432, 0.1565, 0.7074], ["O", "2i", 0.151, 0.5647, 0.3056], ["O", "2i", 0.1677, 0.8656, 0.959], ["O", "2i", 0.3269, 0.4367, 0.615], ["O", "2i", 0.3549, 0.8826, 0.3148], ["O", "2i", 0.36, 0.1806, 0.0469], ["O", "2i", 0.4737, 0.7852, 0.678]], "relaxed_in": "r²SCAN", "starting_structure": "a calculated one from the Materials Project"}, "ground_state": {"method": "r²SCAN", "program": "our DFT code", "energy_above_hull_meV_per_atom": 0, "magnetic_order": "none"}, "notes_on_the_results": {"notes": ["Charges from +3 to −1 were calculated, in a supercell of 84 atoms whose images lie 10.4 Å apart. There, at one mean-value k-point, away from Γ, VASP relaxed 21 defect structures with PBEsol, and then, with r²SCAN, the best at each charge that the defect held. A relaxation stops, often at its first step in the second functional, once it is predicted to gain under 4 meV more in the first or 8 meV in the second, and that gain is counted. One that runs out of steps may have up to 50 meV left. The size correction (after Kumagai and Oba) uses a static permittivity of 6.8 to 9.3 by axis. Of two sites it is on the one that is lowest at a charge of −1, by 0.04 eV in PBEsol. Its other charges were started only there, and on another site its levels may differ.", "Aligned by the mean electrostatic potential, HSE06's valence-band top lies 0.61 eV below r²SCAN's, and its conduction-band bottom 0.30 eV above r²SCAN's, whose gap is 4.26 eV with the supercell's settings. Unless it is said below, a deep level stays put while those edges move, so its depth changes by that edge's shift.", "The formation energies and levels are from single points in our DFT code with r²SCAN, at the same k-point, on the structures that VASP relaxed: the perfect cell's and the defect's at charges of +3, +2, +1, 0 and −1, and also as the trapped hole distorts it. The elements' energies are our DFT code's too, as the chemical potentials are. The structures, the spins, the orbitals that decide which states count and the relaxation that follows a capture are VASP's. So are r²SCAN's own gap and band edges above, and the energy by which the perfect crystal traps a carrier, which therefore compares only roughly with the energies here.", "The level (+2/0) isn't settled, since if the localised hole comes out too deep, it comes out too near the valence band. At the level (0/−1) the hole is localised on a single O (one with 1 H, 1 In and 1 Mg neighbours). Its energy is taken from the orbital that it empties, in the distorted cell with that orbital filled, since r²SCAN would spread it out, and moves with the valence-band top from r²SCAN to HSE06.", "At a charge of −1, it has 6 O at 2.00 to 2.20 Å, where In had 6 O at 2.09 to 2.23 Å. At a charge of +2, with one unpaired electron and 94% of the atoms' spin on two O, it has 6 O at 1.94 to 2.36 Å, where In had 6 O at 2.09 to 2.23 Å, and lies 0.6 Å off the site, and one H atom has moved 1.4 Å away from the defect's site, and two O have formed a bond of 1.31 Å. At a charge of 0 the defect has the localised hole. 88% of its orbital is on one O. The O's bond to H, of 0.97 Å, lengthens by 0.03 Å, its bond to Mg, of 2.00 Å, lengthens by 0.20 Å, and its bond to In, of 2.07 Å, lengthens by 0.25 Å.", "At a charge of 0 the defect can capture an electron from the conduction-band bottom, which frees 3.53 eV. The atoms then move, by 3.3 amu^½ Å in mass-weighted distance, and give 1.26 eV to phonons, so the emission peaks at 2.26 eV. Of that relaxation, 0.34 eV is the correction for the cell's size, mostly for the ions' polarisation beyond it. The motion and its forces are only those within the cell. By the forces that set off that motion, the phonons' mean energy is 94 meV, and so the Huang–Rhys factor is 13. That makes the band 0.81 eV wide at half its height in the cold, and 0.83 eV at 300 K. The two states' parabolas cross 1.0 eV up, which is the classical barrier to capture without light. Any error in HSE06's gap passes into these energies. Stiff modes rule the phonons' mean energy, and far softer ones the atoms' motion, so that Huang–Rhys factor can't be trusted. The electron is taken from its band's edge, though by this method it first traps itself in this crystal, by 1.24 eV, which would lower the zero-phonon line by as much. In our tests in GaN, this method's emission peaks were 0.15 to 0.9 eV too low.", "By this method a hole also traps itself in the perfect crystal, by 0.75 eV, so no more than the rest of its depth binds it to the defect.", "H₂ and O₂ are taken as no richer than at 1000 K and 1 bar, and all else is at 0 K. With the Fermi level less than 2.18 eV below the conduction-band bottom its energy is below zero, so it would form until it had pushed the Fermi level back.", "Only the nearest neighbours are listed, so longer bonds may be left out. HSE06 often makes so wide a gap too narrow, by a few tenths of an eV or, in the widest, by over 2 eV, so levels may lie further from one edge or both than is given, and one just inside the true gap may be missed. The edges' error also passes into the formation energies of charged states, and of those with a shallow or localised carrier.", "With two or more holes, this defect may have a lower structure than the search found, since two O atoms can then bond, and not every pair was tried. So the values that this is likeliest to change aren't given, and the others are for the structures that were found.", "The remaining notes are on the crystal's structure and ground state.", "Learned potentials relaxed some other structures of this formula and put them higher, and DFT didn't calculate them, so one may still be lower."]}, "run_times": {"this_property": ["Our DFT code, r²SCAN single point (28 atoms, 32 k-points): 9 s on 16 vCPUs (AMD EPYC).", "Our DFT code, HSE06 single point (28 atoms, 18 k-points): 1.7 min on 16 vCPUs (AMD EPYC).", "Our DFT code, r²SCAN single point with band energies (28 atoms, 60 k-points, bands at 4 k-points): 10 s on 16 vCPUs (AMD EPYC).", "Our DFT code, r²SCAN DFPT Γ-point phonons, permittivity and Born charges with their ground state (28 atoms, 32 k-points, further k-points of its own for the field's response): 90 s on 16 vCPUs (AMD EPYC).", "pydefect, finite-size charge corrections, 32 runs: 1 to 4 s each on 4 vCPUs (AMD EPYC), summing to 81 s.", "Our DFT code, r²SCAN single point, 7 runs (84 atoms, 1 k-point): from 22 s to 63 s (spin-polarised) on 4 vCPUs (Intel Xeon), summing to 4.1 min.", "Our DFT code, r²SCAN single point with band energies (28 atoms, 60 k-points, bands at 13 k-points): 49 s on 4 vCPUs (Intel Xeon).", "Its runs, timed or not, include those on the perfect crystal, and any on an element, but not those behind its hull of competing phases."]}}